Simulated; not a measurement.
{"formula": "Sc3IrO6", "space_group": "R-3", "property": "infrared spectrum", "method": {"name": "r²SCAN, from the harmonic vibrations at Γ and the Born charges", "program": "dft", "known_error": "In our tests of r²SCAN on 200 measured infrared and Raman lines of 41 crystals, half of the frequencies were within 1.6% and nine in ten within 7%, soft ones worst, but no intensity was compared with a measurement."}, "notes": ["By symmetry, the optical modes are 9Ag + 9Eg, seen in Raman spectra alone; and 10Au + 10Eu, seen in infrared spectra alone.", "Only a few kinds of bond are examined in naming a mode's motion, so it may also stretch others.", "The lines are at their harmonic, transverse frequencies. Stability away from Γ wasn't calculated. Intensities are areas, averaged over directions and for a mole of the formula as it's written. A relative one has the largest as 100, and is null where symmetry forbids the line. Brackets give the direction of the field that is absorbed. Only the main shares of the kinetic energy are given.", "The values leave out spin–orbit coupling.", "The remaining notes are on the crystal's structure and ground state.", "In our tests on compounds of Rh, Ir, Pd, Pt or Au with oxygen or a halogen, the gap in r²SCAN was typically 30 to 50% narrower than HSE06's, which may itself be too wide.", "With spin–orbit coupling a gap in r²SCAN is usually too narrow, so it needn't be nearer the real one than the gap without."], "structure": {"cell": {"a": 8.851, "c": 10.367}, "sites": [["Sc", "18f", 0.0425, 0.2665, 0.2057], ["Ir", "3a", 0, 0, 0], ["Ir", "3b", 0, 0, 0.5], ["O", "18f", 0.0212, 0.2148, 0.4011], ["O", "18f", 0.0275, 0.1861, 0.8694]], "relaxed_in": "r²SCAN", "starting_structure": "a calculated one from the Alexandria database"}, "values": {"infrared_active_lines": 20, "strongest_line_cm-1": 443, "its_intensity_km_per_mol": 1808, "total_intensity_km_per_mol": 9089, "highest_polar_longitudinal_frequency_cm-1": 698, "lines": [{"frequency_cm-1": 121, "symmetry": "Au (∥ c)", "relative_intensity": 0, "raman_active": false, "kinetic_energy": "Ir 77%, O 16%"}, {"frequency_cm-1": 126, "symmetry": "Eu (⊥ c)", "relative_intensity": 0, "raman_active": false, "kinetic_energy": "Ir 75%, O 15%"}, {"frequency_cm-1": 175, "symmetry": "Eu (⊥ c)", "relative_intensity": 8, "raman_active": false, "kinetic_energy": "Sc 57%, Ir 25%, O 17%"}, {"frequency_cm-1": 191, "symmetry": "Au (∥ c)", "relative_intensity": 2, "raman_active": false, "kinetic_energy": "Sc 72%, Ir 15%"}, {"frequency_cm-1": 195, "symmetry": "Ag", "relative_intensity": null, "raman_active": true, "kinetic_energy": "Sc 86%"}, {"frequency_cm-1": 204, "symmetry": "Au (∥ c)", "relative_intensity": 12, "raman_active": false, "kinetic_energy": "Sc 65%, Ir 30%"}, {"frequency_cm-1": 206, "symmetry": "Eg", "relative_intensity": null, "raman_active": true, "kinetic_energy": "Sc 77%, O 23%"}, {"frequency_cm-1": 209, "symmetry": "Eu (⊥ c)", "relative_intensity": 18, "raman_active": false, "kinetic_energy": "Sc 57%, Ir 25%, O 18%"}, {"frequency_cm-1": 242, "symmetry": "Ag", "relative_intensity": null, "raman_active": true, "kinetic_energy": "Sc 88%"}, {"frequency_cm-1": 254, "symmetry": "Eg", "relative_intensity": null, "raman_active": true, "kinetic_energy": "Sc 66%, O 34%"}, {"frequency_cm-1": 310, "symmetry": "Ag", "relative_intensity": null, "raman_active": true, "kinetic_energy": "O 92%"}, {"frequency_cm-1": 311, "symmetry": "Eg", "relative_intensity": null, "raman_active": true, "kinetic_energy": "O 77%, Sc 23%"}, {"frequency_cm-1": 312, "symmetry": "Eu (⊥ c)", "relative_intensity": 16, "raman_active": false, "kinetic_energy": "Sc 57%, O 39%"}, {"frequency_cm-1": 328, "symmetry": "Ag", "relative_intensity": null, "raman_active": true, "kinetic_energy": "Sc 73%, O 27%", "motion": "stretches Sc–O"}, {"frequency_cm-1": 328, "symmetry": "Eu (⊥ c)", "relative_intensity": 21, "raman_active": false, "kinetic_energy": "O 52%, Sc 45%", "motion": "stretches Sc–O"}, {"frequency_cm-1": 333, "symmetry": "Au (∥ c)", "relative_intensity": 0, "raman_active": false, "kinetic_energy": "Sc 47%, O 45%"}, {"frequency_cm-1": 355, "symmetry": "Eg", "relative_intensity": null, "raman_active": true, "kinetic_energy": "O 67%, Sc 33%", "motion": "stretches Sc–O"}, {"frequency_cm-1": 371, "symmetry": "Ag", "relative_intensity": null, "raman_active": true, "kinetic_energy": "O 92%", "motion": "stretches Sc–O"}, {"frequency_cm-1": 373, "symmetry": "Eu (⊥ c)", "relative_intensity": 44, "raman_active": false, "kinetic_energy": "O 84%"}, {"frequency_cm-1": 385, "symmetry": "Eg", "relative_intensity": null, "raman_active": true, "kinetic_energy": "Sc 71%, O 29%"}, {"frequency_cm-1": 394, "symmetry": "Au (∥ c)", "relative_intensity": 8, "raman_active": false, "kinetic_energy": "O 91%", "motion": "stretches Sc–O"}, {"frequency_cm-1": 403, "symmetry": "Au (∥ c)", "relative_intensity": 31, "raman_active": false, "kinetic_energy": "O 55%, Sc 43%"}, {"frequency_cm-1": 415, "symmetry": "Ag", "relative_intensity": null, "raman_active": true, "kinetic_energy": "O 72%, Sc 28%", "motion": "stretches Sc–O"}, {"frequency_cm-1": 422, "symmetry": "Au (∥ c)", "relative_intensity": 2, "raman_active": false, "kinetic_energy": "O 80%", "motion": "stretches Sc–O"}, {"frequency_cm-1": 441, "symmetry": "Eg", "relative_intensity": null, "raman_active": true, "kinetic_energy": "O 87%", "motion": "stretches Sc–O"}, {"frequency_cm-1": 443, "symmetry": "Eu (⊥ c)", "relative_intensity": 100, "raman_active": false, "kinetic_energy": "O 85%"}, {"frequency_cm-1": 455, "symmetry": "Ag", "relative_intensity": null, "raman_active": true, "kinetic_energy": "O 96%", "motion": "stretches Sc–O"}, {"frequency_cm-1": 473, "symmetry": "Au (∥ c)", "relative_intensity": 60, "raman_active": false, "kinetic_energy": "O 86%", "motion": "stretches Sc–O"}, {"frequency_cm-1": 484, "symmetry": "Eu (⊥ c)", "relative_intensity": 55, "raman_active": false, "kinetic_energy": "O 83%", "motion": "stretches Sc–O"}, {"frequency_cm-1": 522, "symmetry": "Au (∥ c)", "relative_intensity": 30, "raman_active": false, "kinetic_energy": "O 91%", "motion": "stretches Sc–O"}, {"frequency_cm-1": 526, "symmetry": "Eu (⊥ c)", "relative_intensity": 54, "raman_active": false, "kinetic_energy": "O 91%", "motion": "stretches Ir–O and Sc–O"}, {"frequency_cm-1": 527, "symmetry": "Eg", "relative_intensity": null, "raman_active": true, "kinetic_energy": "O 87%", "motion": "stretches Sc–O"}, {"frequency_cm-1": 568, "symmetry": "Au (∥ c)", "relative_intensity": 20, "raman_active": false, "kinetic_energy": "O 94%", "motion": "stretches Ir–O and Sc–O"}, {"frequency_cm-1": 606, "symmetry": "Eg", "relative_intensity": null, "raman_active": true, "kinetic_energy": "O 97%"}, {"frequency_cm-1": 615, "symmetry": "Eu (⊥ c)", "relative_intensity": 18, "raman_active": false, "kinetic_energy": "O 95%", "motion": "stretches Sc–O"}, {"frequency_cm-1": 631, "symmetry": "Ag", "relative_intensity": null, "raman_active": true, "kinetic_energy": "O 96%", "motion": "stretches Ir–O and Sc–O"}, {"frequency_cm-1": 655, "symmetry": "Eg", "relative_intensity": null, "raman_active": true, "kinetic_energy": "O 99%", "motion": "stretches Ir–O and Sc–O"}, {"frequency_cm-1": 676, "symmetry": "Ag", "relative_intensity": null, "raman_active": true, "kinetic_energy": "O 99%", "motion": "stretches Ir–O and Sc–O"}]}, "ground_state": {"method": "r²SCAN", "program": "dft", "energy_above_hull_meV_per_atom": 74, "magnetic_order": "none"}, "notes_on_the_results": {"notes": ["The Born charges, as means over directions and each element's atoms, are 3.95 for Sc, 1.65 for Ir and −2.25 for O. A line's dipole needn't follow from the mean Born charges, since their principal values run from 0.99 to 2.41 for Ir and from −3.10 to −1.44 for O."]}, "run_times": {"this_property": ["r²SCAN DFPT Γ-point phonons, permittivity and Born charges with their ground state (20 atoms, 81 k-points, further k-points of its own for the field's response): 77 s on 16 vCPUs (AMD EPYC)."]}}